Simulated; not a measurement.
{"step": "CH2C(O)CHC(CH2)O* → CH2CCHC(CH2)O* + O*", "face": "NiSi(010)", "about": "Part of a network of reactions for the thermal atomic layer deposition of NiSi on itself. The slab was cut from the crystal at rev-vdW-DF2's lattice (a = 5.156, b = 3.364, c = 5.600 Å), and is 6.7 Å thick, with its lowest 40% of atoms held and Ni and Si outermost. In rev-vdW-DF2 its surface energy is 16% above that of the lowest face that was tried, (111), at chemical potentials midway between those of the film's equilibria with its two neighbouring solids. In rev-vdW-DF2's tests of this slab with Cl, CO and an adatom, a finer k-mesh than the energies' moved an energy of adsorption by up to 0.01 eV (0.9%), a wider cell (where the site was the same) by 0.05 eV (3.9%), and more held layers by 0.03 eV (2.3%), where the percentages are of those energies' mean size. Large adsorbates in the wide cell also shift the top atoms sideways, by up to 0.5 Å, which those tests don't cover. ", "method": "Plane-wave PAW DFT in our DFT code. rev-vdW-DF2 made the structures and vibrations, from starts that learned potentials proposed, and r²SCAN+rVV10, optB88-vdW and RPBE are single points on those structures. optB88-vdW is close kin to rev-vdW-DF2, so their agreement shows little, and RPBE has no dispersion, so it binds large fragments too weakly. A star marks what is adsorbed. Each fragment is alone in its cell on a clean face, where a film that grows is crowded and rough. Energies are electronic, with no zero-point energy unless they say so. The slab is Ni40Si40, with its lowest 32 atoms held, in a cell of 1.16 nm² by 22.5 Å, with a dipole correction. Its k-mesh is 2×2 shifted for structures and 3×3 shifted for energies, which are extrapolated from a Gaussian smearing of 0.2 eV. Each energy had a search for lower electronic states. rev-vdW-DF2's also tested for a magnet, and the other methods have spin only where it found one. Wavenumbers are with the slab held still, so by the reduced mass the stretch of a bond to one of its atoms is too low, by up to about half where that atom is much the lighter. Reactants and products are each at their lowest found, and apart, from runs that aren't among those timed here. Atoms count as bonded within 1.22 times the sum of their covalent radii plus 0.1 Å, and hollows of different stacking aren't told apart.", "search": "The learned potential PET-MAD began 18 scans and 40 guesses with the bonds half made, and refined the lowest, which it also tried at 24 other places. Another learned potential climbed from 32 copies of the lowest tops. DFT tried 5 of the lowest paths, and a lower one may exist. Moves between sites and conformers are taken to be faster than the step. One calculator jumped between all these structures, which is the likely cause of any warning on its trajectory's energy.", "known_errors": ["Against 15 barriers of small molecules on Ru, Rh, Ir and NiAl, derived from measurements (three are those of functionals that match molecular beams, one of them RPBE), the mean absolute error was 0.41 eV (46% of the mean size) in rev-vdW-DF2, 0.50 (55%) in r²SCAN+rVV10, 0.35 (39%) in optB88-vdW and 0.16 (18%) in RPBE. On average rev-vdW-DF2 put the 7 from the gas 0.56 eV (77%) too low, the 5 splittings on the surface 0.29 eV (31%) too low and the 3 recombinations 0.28 eV (22%) too high. In rev-vdW-DF2, 29 differences between them of over 0.2 eV (0.87 on average) were 58% off, and 86% had the right sign. So rev-vdW-DF2 missed our pass mark (0.2 eV and 25%, with differences under 50% off and 85% right in sign). RPBE met it. Trends between faces are barely tested. No measured case had a halogen, a precursor or a large ligand, or was on Mo or a silicide.", "A random 162 steps were searched again on PET-MAD alone, about three times as hard and from another seed. In rev-vdW-DF2 its top was over 0.1 eV lower (about 14% of a typical barrier) in 24, and that much higher in 11. Only 10 of the lower ones were converged saddles that lead to the products, and those were at most 0.5 eV lower.", "As a test of the program alone, VASP made r²SCAN+rVV10 single points on the same structures for 1099 steps of smaller fragments without spin. Its barriers differed from our DFT code's by a mean 0.004 eV (0.6% of their mean size), and by at most 0.03."], "outcome": "The top is a saddle that was converged on DFT's forces, with a negative curvature along its mode. DFT relaxations from its two sides gave the structures before and after it. Those could stop at 0.05 eV/Å, so either may be a shelf and no true minimum.", "top_above_the_reactants_eV": {"rev-vdW-DF2": 1.42, "r²SCAN+rVV10": 1.61, "optB88-vdW": 1.45, "RPBE": 1.51, "range": "0.19 eV, 13% of their mean size (0.19 eV without RPBE)"}, "reaction_energy_eV": {"rev-vdW-DF2": -0.71, "r²SCAN+rVV10": -0.78, "optB88-vdW": -0.75, "RPBE": -0.63, "range": "0.15 eV, 21% of their mean size (0.07 eV without RPBE)", "signs": "agree"}, "rates": {"about": "By transition-state theory, at kT/h over the highest in free energy of the top and the two sides, with no tunnelling, diffusion or count of equivalent paths. Where two fragments meet, a constant is per site, and is to be multiplied by both coverages. The adsorbate's atoms vibrate harmonically on a rigid slab, with imaginary modes and those under 50 cm⁻¹ raised to that, which understates the entropy of what is loosely bound.", "°C": [200, 300, 400], "forward": {"rev-vdW-DF2_zero_point_change_to_the_top_eV": -0.12, "rev-vdW-DF2_prefactor_over_the_top_at_300_°C_per_s": "1.0e+13", "log10_rate_constant_per_s": {"rev-vdW-DF2": [-1.0, 1.5, 3.3], "r²SCAN+rVV10": [-3.0, -0.2, 1.9], "optB88-vdW": [-1.2, 1.3, 3.1], "RPBE": [-2.0, 0.7, 2.6], "range": [2.0, 1.7, 1.4], "range_without_RPBE": [2.0, 1.7, 1.4]}}, "backward": {"rev-vdW-DF2_zero_point_change_to_the_top_eV": -0.06, "rev-vdW-DF2_prefactor_over_the_top_at_300_°C_per_s": "9.2e+12", "log10_rate_constant_per_s": {"rev-vdW-DF2": [-9.1, -5.2, -2.5], "r²SCAN+rVV10": [-11.9, -7.5, -4.4], "optB88-vdW": [-9.8, -5.8, -3.0], "RPBE": [-9.3, -5.4, -2.6], "range": [2.8, 2.3, 1.9], "range_without_RPBE": [2.8, 2.3, 1.9]}}}, "in_rev-vdW-DF2": {"apart": {"CH2C(O)CHC(CH2)O*": "C to 1 Ni (×3); O to 1 Si (×2); C to 1 Si", "CH2CCHC(CH2)O*": "C to 1 Si (×2); C to 1 Ni (×3); O to 1 Si", "O*": "O to 2 Si"}, "along_the_path": {"before": {"eV_against_the_top_on_the_structures_mesh": -1.18, "parting_C8–O12_Å": 1.38, "bonded": "C to 1 Si (×2); O to 1 Si (×2); C to 1 Ni (×2)"}, "top": {"eV_against_the_top_on_the_structures_mesh": 0.0, "parting_C8–O12_Å": 1.96, "bonded": "C to 1 Si; C to 1 Ni and 1 Si; O to 1 Si; C to 1 Ni (×3); O to 2 Si"}, "after": {"eV_against_the_top_on_the_structures_mesh": -1.13, "parting_C8–O12_Å": 3.05, "bonded": "C to 1 Si; O to 1 Si; C to 1 Ni; C to 2 Ni; O to 2 Si"}}, "at_the_top": {"bonds_to_the_slab_Å": {"C1–Si(s)": [1.99], "C4–Ni(s)": [2.28], "C4–Si(s)": [2.35], "O5–Si(s)": [1.71], "C6–Ni(s)": [2.07], "C8–Ni(s)": [2.03], "C9–Ni(s)": [2.13], "O12–Si(s)": [1.79, 1.86]}, "own_bonds_Å": {"C1–C4": 1.49, "C4–O5": 1.39, "C4–C6": 1.42, "C6–C8": 1.45, "C8–C9": 1.38}, "bader_charge_e": -2.72, "bader_charges_e": {"C1": -0.54, "C4": 0.43, "O5": -1.31, "C6": -0.07, "C8": -0.07, "C9": -0.07, "O12": -1.38}, "work_function_eV": {"clean": 5.01, "with_it": 4.36}, "d_band_centre_of_the_bonded_atoms_when_clean_eV": -1.77, "largest_move_of_a_slab_atom_Å": 0.41, "wavenumbers_cm-1": "389i 151 165 192 211 274 315 332 356 366 415 464 491 533 618 638 645 723 786 810 836 900 959 1046 1070 1112 1231 1338 1367 1397 1463 2941 3006 3009 3049 3093", "structure_Å": "C1 0.00 0.00 1.86; H2 -0.75 -0.33 2.60; H3 0.40 0.98 2.17; C4 1.06 -1.03 1.72; O5 0.51 -2.30 1.51; C6 2.45 -0.89 1.96; H7 2.79 0.00 2.49; C8 3.42 -1.92 1.66; C9 3.77 -3.16 2.16; H10 4.81 -3.49 2.20; H11 3.09 -3.63 2.88; O12 5.12 -1.10 1.13; Si(s) -0.99 0.22 0.15; Si(s) 0.93 -2.47 -0.13; Ni(s) 2.39 -0.69 -0.11; Ni(s) 3.12 -3.23 0.13; Si(s) 6.32 -2.07 0.08; Si(s) 4.56 0.08 -0.09"}}, "run_times": ["a search for a fragment's poses with the learned potential PET-MAD (92 atoms): 799 s on 16 vCPUs (Intel Xeon).", "a search for a step's saddles with the learned potential PET-MAD (92 atoms): 1,252 s on 16 vCPUs (AMD EPYC).", "rev-vdW-DF2 search for a saddle and its ends in our DFT code, with the learned potential PET-MAD choosing the steps, 2 runs (92 atoms): 510 to 791 s each on 16 vCPUs (AMD EPYC).", "rev-vdW-DF2 relaxation of a slab in our DFT code (80 atoms): 40 s on 16 vCPUs (Intel Xeon).", "rev-vdW-DF2 single point on a slab in our DFT code, with a search for lower electronic states, 3 runs (80 to 92 atoms): 25 to 324 s each on 16 vCPUs (AMD EPYC, Intel Xeon).", "r²SCAN+rVV10 single point on a slab in our DFT code, with a search for lower electronic states, 2 runs (80 to 92 atoms): 153 to 243 s each on 16 vCPUs (AMD EPYC, Intel Xeon).", "optB88-vdW single point on a slab in our DFT code, with a search for lower electronic states, 2 runs (80 to 92 atoms): 48 to 56 s each on 16 vCPUs (AMD EPYC, Intel Xeon).", "RPBE single point on a slab in our DFT code, with a search for lower electronic states, 2 runs (80 to 92 atoms): 28 to 58 s each on 16 vCPUs (AMD EPYC, Intel Xeon).", "searches for saddles and their ends with a learned potential, and not DFT (92 atoms): 24 s on one shared H100.", "rev-vdW-DF2 force constants of an adsorbate by finite differences in our DFT code, 2 runs (92 atoms): 677 to 943 s each on 16 vCPUs (AMD EPYC, Intel Xeon)."]}